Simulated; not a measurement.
{"material": "amorphous Fe₅₅B₁₉P₁₈Zr₈", "nominal_atomic_percent": {"B": 19.0, "Fe": 55.0, "P": 18.0, "Zr": 8.0}, "how_its_cells_were_made": "The learned potential PET-OMat-S 1.0 cooled 4 melts of about 100 atoms (starting temperature 2500 to 3000 K) at 70 to 84 K/ps, with its pressure corrected to DFT's, to 45% of their starting temperature, and then to 300 K in a few ps. VASP, in r²SCAN at one k-point, with collinear spin from a ferromagnetic start, then relaxed each glass's atoms and volume at 0 K. So fast a quench leaves more disorder than a real glass has, and the composition may really crystallise or unmix.", "cell": "Number 1 of 3. One cell's values scatter about the glass's.", "atoms_in_the_cell": {"B": 18, "Fe": 54, "P": 18, "Zr": 8}, "structure": {"method": "A learned potential's quench, relaxed in r²SCAN by VASP.", "cubic_cell_side_angstrom": 10.453, "positions_angstrom": {"B": [[5.34, 1.0, 1.72], [2.77, 0.71, 9.0], [9.64, 6.33, 4.93], [5.16, 7.27, 6.48], [4.08, 6.73, 9.34], [2.82, 9.54, 9.59], [6.21, 4.36, 3.87], [5.39, 7.34, 8.25], [6.56, 7.46, 5.3], [2.24, 3.98, 8.78], [2.42, 1.54, 1.68], [4.03, 2.45, 4.06], [4.92, 9.67, 1.56], [9.38, 4.98, 3.96], [6.54, 7.25, 3.52], [10.27, 1.3, 3.16], [0.06, 7.43, 8.77], [2.98, 7.8, 10.05]], "Fe": [[0.07, 3.21, 8.46], [2.21, 2.43, 10.12], [1.13, 8.48, 10.04], [8.69, 1.51, 1.79], [8.18, 1.75, 9.26], [0.41, 0.76, 5.14], [1.52, 0.11, 2.93], [5.99, 2.38, 3.36], [6.65, 2.3, 0.91], [9.27, 1.83, 6.66], [9.68, 9.84, 3.15], [6.5, 10.44, 0.46], [5.13, 1.79, 5.74], [0.06, 6.69, 6.71], [3.53, 4.87, 10.28], [1.55, 4.63, 7.07], [2.15, 2.09, 7.56], [2.8, 1.17, 5.36], [2.1, 2.59, 3.52], [6.45, 8.1, 1.57], [5.91, 6.17, 10.0], [6.3, 5.55, 2.14], [1.87, 6.26, 8.97], [9.88, 2.97, 4.18], [9.74, 5.47, 8.52], [0.49, 8.29, 4.56], [3.79, 0.53, 0.37], [3.56, 8.21, 7.86], [0.41, 0.73, 8.65], [8.86, 10.06, 7.61], [4.17, 2.7, 1.48], [4.32, 7.05, 1.26], [2.88, 8.98, 1.4], [8.63, 7.85, 5.68], [0.87, 4.46, 10.4], [1.9, 6.5, 1.39], [4.12, 5.63, 7.36], [1.24, 0.25, 0.49], [8.01, 3.81, 2.9], [3.95, 0.53, 3.09], [9.61, 4.42, 6.1], [4.87, 8.77, 9.96], [10.2, 6.59, 0.25], [8.12, 1.32, 4.26], [4.83, 8.6, 3.47], [3.44, 3.74, 5.61], [4.22, 4.43, 3.23], [0.48, 2.67, 1.76], [7.28, 9.09, 4.07], [7.05, 8.25, 9.17], [5.15, 5.93, 4.83], [7.37, 3.42, 5.51], [3.45, 7.71, 5.3], [7.56, 5.72, 4.54]], "P": [[1.14, 2.96, 5.66], [8.82, 7.8, 7.88], [5.63, 4.12, 0.25], [5.38, 3.72, 6.91], [2.2, 6.7, 6.65], [2.66, 9.58, 4.55], [0.61, 8.6, 1.82], [10.1, 4.82, 2.05], [7.77, 9.87, 2.12], [7.92, 6.9, 0.24], [3.41, 6.67, 3.34], [8.97, 9.96, 5.39], [8.27, 3.58, 7.91], [6.93, 0.01, 8.78], [5.9, 0.26, 4.29], [3.73, 0.25, 7.24], [10.08, 1.9, 10.37], [2.35, 4.0, 1.69]], "Zr": [[1.26, 9.22, 7.17], [8.96, 7.17, 2.69], [9.12, 9.5, 10.36], [8.37, 4.27, 0.1], [7.1, 5.87, 7.26], [5.1, 1.98, 8.96], [1.34, 5.31, 4.2], [6.02, 9.45, 6.65]]}}, "density": {"method": "The volume that VASP's r²SCAN gave after the learned potential's quench.", "known_error": "Against 31 measured amorphous metals it was 3% high on average, and its root-mean-square error in a change was 9%.", "g_per_cm3": 6.54}}